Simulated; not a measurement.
{"formula": "Cd2OS", "space_group": "P3m1", "property": "band gap", "method": {"name": "HSE06, without phonons or spin–orbit coupling, but for the values that name the coupling", "program": "dft", "known_error": "In our tests on 27 semiconductors to which it gave under 1 eV, HSE06 missed the measured gap by 0.2 eV on average."}, "notes": ["The change that spin–orbit coupling makes to the gap is from HSE06 made self-consistent with it."], "caution": "The crystal's structure or ground state is in some doubt; see the notes after the results.", "structure": {"cell": {"a": 3.86, "c": 6.351}, "sites": [["Cd", "1a", 0, 0, 0], ["Cd", "1b", "1/3", "2/3", 0.4311], ["O", "1a", 0, 0, 0.3437], ["S", "1b", "1/3", "2/3", 0.8303]], "relaxed_in": "r²SCAN", "starting_structure": "a calculated one from the Open Quantum Materials Database"}, "values": {"band_gap_eV": 0.52, "gap_type": "direct", "valence_top_at": "Γ", "conduction_bottom_at": "Γ", "least_direct_gap_eV": 0.52, "band_gap_with_spin_orbit_eV": 0.5, "least_direct_gap_with_spin_orbit_eV": 0.5}, "ground_state": {"method": "r²SCAN", "program": "dft", "energy_above_hull_meV_per_atom": 139, "band_gap_eV": 0.0, "magnetic_order": "none"}, "notes_on_the_results": {"notes": ["The structure was relaxed as a metal's, since r²SCAN leaves it no gap.", "The remaining notes are on the crystal's structure and ground state.", "Another structure of this formula, one from Alexandria in space group I-42d, lies 67 meV per atom below the crystal.", "The ground state's bands, in r²SCAN, touch or overlap only slightly, and that functional can close a real gap."]}, "run_times": {"this_property": ["HSE06 single point with band energies, 2 runs (4 atoms, 240 k-points): 14 s (bands at 1 k-point) and 25 s (bands at 3 k-points) on 16 vCPUs (AMD EPYC).", "r²SCAN+SOC single point with band energies (4 atoms, 450 k-points, with a search for the band edges over many further k-points): 12 s on 16 vCPUs (AMD EPYC).", "HSE06+SOC single point with band energies, 2 runs (4 atoms, 240 k-points): 71 s (bands at 1 k-point) and 3.1 min (bands at 3 k-points) on 16 vCPUs (AMD EPYC).", "Together these used 83 vCPU-minutes."]}}